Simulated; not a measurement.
{"formula": "CuSn", "space_group": "Cmcm", "property": "orbital make-up of the electronic states", "method": {"name": "r²SCAN, with Löwdin's projections of the states", "program": "our DFT code", "known_error": "In our tests on 61 crystals, our DFT code and VASP agreed within 0.05 eV on a centre and 1 point on a share nine times in ten, but another choice of orbitals often changes a share by 10 to 60% of itself, and typically moves a centre by 0.1 eV, or by 0.3 for an early metal's d and 0.7 for a metal's p."}, "notes": ["Our DFT code projects the states on free atoms' orbitals, made orthogonal by Löwdin's method, and our own script averages over energy, so counts and shares are approximate.", "A shell's centre is the mean energy of the middle 80% of its filled states, over all its element's atoms, and its marks are the means around their 10% and 90% points. Its count includes its share of the bonds, so a formally empty shell has one too.", "Energies are from the Fermi level, and states are counted down to −12 eV, or −17 for Sn 5s and Sn 5p. A shell may have gaps between its marks, so its centre is a mean and needn't be a level. Weight in a distant band can pull a mark far out, and the centre too.", "Densities of states are of both spins, and are converged to about 5%, except beside narrow peaks and in dips. Those at the Fermi level are averaged over about 0.1 eV, so beside a steep edge they take in its tail.", "The rest of the states lies in shells that aren't named, such as most elements' outer s, or in no orbital, as between the atoms. Most metals' empty p shells aren't projected on, so their neighbours' counts and shares take in part of that weight.", "These states are calculated without spin–orbit coupling, which would split Sn 5p.", "The remaining notes are on the crystal's structure and ground state.", "r²SCAN puts grey tin, the reference for Sn, about 0.1 eV per atom too far below white tin, the metal (against the real difference in Mehl et al., arXiv:2010.07168). So a metal's formation energy can be about 0.1 eV too high for each Sn atom, as our fit to measured intermetallics also finds, with a wide scatter. That changes its energy above the hull only where elemental Sn is a competing phase."], "caution": "The crystal's structure or ground state is in some doubt; see the notes after the results.", "values": {"filled_shells": {"Cu 3d": {"electrons_per_atom": 9.7, "centre_eV": -3.54, "lower_mark_eV": -4.5, "upper_mark_eV": -2.5}, "Sn 5s": {"electrons_per_atom": 1.6, "centre_eV": -7.1, "lower_mark_eV": -10.2, "upper_mark_eV": -1.7}, "Sn 5p": {"electrons_per_atom": 2.7, "centre_eV": -3.61, "lower_mark_eV": -8.0, "upper_mark_eV": -0.7}}, "states_at_the_fermi_level_per_eV_per_atom": 0.31, "mean_states_per_eV_per_atom_in_ranges_from_the_fermi_level": {"−1.5 to 0 eV": 0.36, "−0.3 to 0 eV": 0.32, "0 to 0.3 eV": 0.32, "0 to 1.5 eV": 0.35}, "shares_at_the_fermi_level_percent": {"Sn 5p": 59, "Sn 5s": 14, "Cu 3d": 13, "the rest": 14}, "states_at_the_fermi_level_per_eV_per_atom_of_its_element": {"Cu 3d": 0.081, "Sn 5s": 0.085, "Sn 5p": 0.37}}, "structure": {"cell": {"a": 3.834, "b": 9.292, "c": 4.09}, "sites": [["Cu", "4c", 0, 0.0763, 0.25], ["Sn", "4c", 0, 0.3626, 0.25]], "relaxed_in": "r²SCAN", "starting_structure": "a calculated one from the Alexandria database"}, "ground_state": {"method": "r²SCAN", "program": "our DFT code", "energy_above_hull_meV_per_atom": 97, "magnetic_order": "none"}, "notes_on_the_results": {"notes": ["Within 1.5 eV of the Fermi level the density of states, per eV and atom and averaged over about 0.1 eV, is highest (0.47) at the lower end of that range. Within 1.5 eV of the Fermi level it is lowest (0.31) at the Fermi level.", "The remaining notes are on the crystal's structure and ground state.", "Another structure of this formula, one from the Materials Project in space group P6_3/mmc, lies 85 meV per atom below the crystal."]}, "run_times": {"this_property": ["Our DFT code, r²SCAN single point with density of states (4 atoms, 900 k-points, 5,776-point k-mesh for the density of states): 27 s on 16 vCPUs (Intel Xeon)."]}}